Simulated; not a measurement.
{"subject": "Diffusion of one Al adatom on Al(111) with Zn in a quarter of its top layer", "series": ["Adatoms on Al(111) with Zn in a quarter of its top layer, in which the adatom changes", "Al adatoms on Al(111), with a solute in a quarter of its top layer, in which the solute changes"], "substrate": "The cell has Al₆₀Zn₄ and one adatom, in 11.28 × 11.28 Å at 60°, and is 22.4 Å high. It was cut from the fcc crystal (a = 3.990 Å in r²SCAN+rVV10), with close-packed rows along x, and its lowest 32 atoms are held. The added element's arrangement is a chosen model, p(2×2), and wasn't compared with others, such as mixed, clustered or misfitted ones. The clean slab was relaxed in each semilocal method, also from one random shake, which found nothing lower by over 0.02 eV. No other reconstruction was tried, whatever the real face does.", "method": {"r²SCAN+rVV10": "Plane-wave PAW in the DFT code, with a cutoff of 450 eV (the middle of a smooth one), 3 × 3 k-points centred on Γ, Gaussian smearing of 0.15 eV extrapolated to zero, and a dipole correction. Sites and saddles were run without spin, unless a test of each found a lower magnetic state. Each site and saddle is converged to 0.03 eV/Å on DFT's own forces, and each saddle's DFT curvature along its path is negative or nearly zero, unless a doubt says otherwise. Forces had an SCF tolerance of 1e-6 eV an atom, which is looser than the default. Each energy had the default, and the program's search for lower electronic states.", "PBEsol": "Converged in the same way at its own lattice constant (+0.6%), with a cutoff of 420 eV. Its points began at r²SCAN+rVV10's, and it had no search of its own for other sites or paths.", "RPBE": "Converged in the same way at its own lattice constant (+1.9%), with a cutoff of 420 eV. r²SCAN+rVV10's points didn't give its barriers, so it had a search of its own, from those paths.", "search": "The learned potential PET-MAD-S v1.6.0, corrected to this case's 36 r²SCAN+rVV10 points, proposed the structures. From 9 unlike places it found 3 sites and traced 5 paths between sites, and 6 exchanges with one surface atom, of which DFT followed the lowest if it came within about 0.6 eV of the hops. Every energy here is DFT's, but which sites a saddle joins, and the stability of each point in other directions, rest on that corrected potential.", "left_out": "The energies have no zero-point or thermal part, and no spin–orbit coupling. The cell is neutral, and the surface has no defects but those named."}, "known_errors": ["No measurement on a strained, capped, alloyed or partly covered metal was compared. Against 87 measured barriers on flat faces, mostly of metals, r²SCAN+rVV10's median error is 26% (0.08 eV), more often too high than too low, which misses our mark of 20%. Between cases that share an adatom or a substrate and differ by over 0.1 eV, it has the right order in 169 of 186 pairs, with a mean error of 47% of the mean difference. The measurements have errors too, and those of different laboratories sometimes differ severalfold. On the 67 that all three have, the median errors are 25% in r²SCAN+rVV10, 26% in PBEsol and 19% in RPBE.", "Against 26 measured adsorption energies of metal atoms, nearly all on metals, r²SCAN+rVV10's median error is 26% (0.53 eV; always guessing the measured median gives 15%), and it binds too strongly in 21. That misses our mark of 10%.", "A harder search from other starts, begun on another potential, was made for 24 random cases of this sort. It changed none of 31 barriers by over 0.03 eV, and 2 more had a value in only one of the searches. Rearranged structures are only met by chance, and it met one over 0.1 eV below the usual search's lowest in 1 of those cases. In one its lowest site was 1.6 eV (20%) higher.", "In 15 random cases on flat metals, two more layers with a finer k-mesh and more vacuum changed barriers by a mean of 0.01 eV (2% of their mean size) and at most 0.03 eV, and adsorption energies by a mean of 0.04 eV (1% or less of their mean size) and at most 0.14 eV. In 1 case the larger cell gave no barrier. In one more the two cells' lowest sites were unlike structures, 2.8 eV apart.", "In 11 random cases on flat metals, a wider cell changed barriers by a mean of 0.01 eV (3% of their mean size) and at most 0.07 eV, and adsorption energies by a mean of 0.04 eV (1% of their mean size) and at most 0.11 eV. In one more the two cells' lowest sites were unlike structures, 1.1 eV apart."], "meanings": "An adsorption energy is from the clean slab and the free atom, and is negative where the atom binds. A barrier for hopping is the highest saddle on the lowest route that was found from the adatom's lowest site to a copy of it, less that site's energy. A structure counts as rearranged, and not as a site, if an atom of the slab has left its place, or if the adatom lies over 2 Å below where it would touch the slab from above (by covalent radii). In an exchange the adatom takes a surface atom's place, and that atom becomes the adatom. Its barrier also counts from the lowest site.", "doubts": ["Some of these results are doubtful; see the notes after them."], "energies_eV": {"barrier for hopping, in the easiest direction": {"r²SCAN+rVV10": 0.131, "PBEsol": 0.149, "RPBE": 0.164}, "barrier for exchange with a surface atom": {"r²SCAN+rVV10": 0.366, "PBEsol": 0.308, "RPBE": 0.213}, "adsorption energy": {"r²SCAN+rVV10": -2.881, "PBEsol": -3.007, "RPBE": -2.462}}, "agreement_between_methods": ["The barrier for hopping spans 0.033 eV among these 3 methods, or 22% of their mean size.", "The adsorption energy spans 0.545 eV among these 3 methods, or 20% of their mean size.", "Of the easiest hop and exchange, the easiest hop is lower in r²SCAN+rVV10, PBEsol and RPBE.", "They agree on the sign of each energy that more than one of them gives."], "rates_per_second": {"about": "At 25, 100, 250 and 400 °C, for crossing one copy of that saddle from the site that its barrier counts from, by transition-state theory with no tunnelling or recrossing. Every method takes r²SCAN+rVV10's prefactors, which treat the adatom alone, on a held slab, as a quantum harmonic oscillator. The prefactors haven't been checked against measurements, and an error of 0.1 eV in a barrier changes a rate 49-fold at 25 °C and 5.6-fold at 400 °C.", "hopping, in the easiest direction": {"prefactor": "3.8e12, 3.8e12, 3.8e12, 3.8e12 (from vibrations of 3.6, 5.8 and 6.6 THz at the site, and 5.5 and 6.8 THz across the saddle)", "note": "The barrier is under 3 kT from 250 °C in r²SCAN+rVV10, and from 400 °C in PBEsol and RPBE. The motion is then no longer by separate hops, and the rate is only a scale.", "r²SCAN+rVV10": "2.3e10, 6.4e10, 2.1e11, 3.9e11", "PBEsol": "1.2e10, 3.7e10, 1.4e11, 2.9e11", "RPBE": "6.4e9, 2.3e10, 9.9e10, 2.2e11", "fastest_over_slowest": "3.6, 2.8, 2.1, 1.8"}, "exchange with a surface atom": {"prefactor": "3.8e12, 3.8e12, 3.8e12, 3.8e12 (assumed to be that for hopping in the easiest direction, so these rates may be tenfold off or more)", "r²SCAN+rVV10": "2.5e6, 4.3e7, 1.1e9, 6.8e9", "PBEsol": "2.4e7, 2.6e8, 4.1e9, 1.9e10", "RPBE": "9.5e8, 5.0e9, 3.3e10, 9.6e10", "fastest_over_slowest": "3.9e2, 1.2e2, 30, 14"}}, "routes_in_r²SCAN+rVV10": {"barrier for hopping, in the easiest direction": "Routes of this height span the whole plane. On the corrected potential one of them has 3 moves, of 2.2, 2.2 and 1.5 Å, and advances by (-5.6, 0.0) Å.", "barrier for exchange with a surface atom": "On the corrected potential the Zn atom that is pushed out ends 2.2 Å from where the adatom was."}, "sites_and_saddles_in_r²SCAN+rVV10": {"lowest site": {"place": "a bridge", "nearest_neighbours_A": "1 Zn at 2.51, 1 Al at 2.59, 1 Al at 2.78, 1 Al at 2.90", "height_over_the_clean_slab's_outermost_atom_A": 1.81, "most_displaced_atom_of_the_slab": "Zn, by 0.33 Å", "adatom's_Hirshfeld_moment_muB": 0.0, "change_in_the_work_function_eV": 0.13, "atoms_around_the_adatom_A": "Al 0.00 0.00 0.00; Zn 1.61 0.15 -1.92; Al -1.83 0.13 -1.83; Al -0.14 -2.20 -1.69; Al -0.11 2.37 -1.66; Al 2.76 -2.34 -1.82; Al -0.12 -0.66 -4.05"}, "saddle of the hop": {"energy_over_the_lowest_site_eV": 0.131, "place": "0.2 Å from a bridge", "nearest_neighbours_A": "2 Al at 2.59, 1 Al at 2.82", "height_over_the_clean_slab's_outermost_atom_A": 2.0, "most_displaced_atom_of_the_slab": "Al, by 0.18 Å", "adatom's_Hirshfeld_moment_muB": 0.0, "change_in_the_work_function_eV": 0.13, "adatom's_rough_share_of_the_motion_along_the_path": 0.72, "atoms_around_the_adatom_A": "Al 0.00 0.00 0.00; Al -0.58 1.51 -2.03; Al 1.01 -1.25 -2.03; Al -1.83 -1.05 -1.87; Zn 2.23 1.29 -1.95; Zn -0.49 -3.62 -2.06; Zn -3.38 1.39 -2.06"}, "saddle of the exchange": {"energy_over_the_lowest_site_eV": 0.366, "nearest_neighbours_A": "1 Zn at 2.38, 2 Al at 2.55", "height_over_the_clean_slab's_outermost_atom_A": 1.23, "most_displaced_atom_of_the_slab": "Zn, by 2.06 Å, with its neighbours 1 Al at 2.38, 2 Al at 2.50 Å", "adatom's_Hirshfeld_moment_muB": 0.0, "change_in_the_work_function_eV": 0.03, "adatom's_rough_share_of_the_motion_along_the_path": 0.66, "atoms_around_the_adatom_A": "Al 0.00 0.00 0.00; Zn 2.05 1.18 0.32; Al -2.19 0.52 -1.20; Al -0.63 -2.16 -1.20; Al 2.17 -1.68 -1.16; Al -0.37 2.73 -1.16; Al -0.45 -0.27 -3.34; Al 2.45 3.11 -1.22; Al 3.92 0.56 -1.23; Al -3.43 -1.99 -1.28"}, "end of the exchange": {"nearest_neighbours_A": "1 Zn at 2.60, 2 Al at 2.79, 2 Al at 2.81, 1 Al at 2.84, 2 Al at 2.85, 2 Al at 2.97", "height_over_the_clean_slab's_outermost_atom_A": 0.02, "most_displaced_atom_of_the_slab": "Zn, by 2.61 Å, with its neighbours 3 Al at 2.60 Å", "place": "in the place of the atom that it pushed out", "adatom's_Hirshfeld_moment_muB": 0.0, "change_in_the_work_function_eV": 0.06, "atoms_around_the_adatom_A": "Al 0.00 0.00 0.00; Zn 1.48 -0.86 1.95; Al -1.37 2.43 -0.03; Al -2.79 -0.03 -0.03; Al -1.34 -0.85 -2.32; Al 0.07 1.59 -2.32; Al 1.48 -0.85 -2.27; Al -1.36 -2.50 -0.01; Al 1.48 2.43 -0.01; Al 1.48 -2.57 -0.01; Al 2.97 0.00 0.00; Al -2.75 1.59 -2.34; Al 0.07 -3.29 -2.33; Al 2.88 1.59 -2.33"}, "other site 1": {"energy_over_the_lowest_site_eV": 0.111, "place": "an fcc hollow (above no atom of the second layer)", "nearest_neighbours_A": "3 Al at 2.64", "height_over_the_clean_slab's_outermost_atom_A": 2.06, "most_displaced_atom_of_the_slab": "Al, by 0.08 Å", "adatom's_Hirshfeld_moment_muB": 0.0, "change_in_the_work_function_eV": 0.14, "atoms_around_the_adatom_A": "Al 0.00 0.00 0.00; Al 0.00 1.70 -2.02; Al -1.47 -0.85 -2.02; Al 1.47 -0.86 -2.02; Zn 2.85 1.64 -2.11; Zn -2.85 1.64 -2.11; Zn 0.00 -3.30 -2.11"}}, "in_the_other_searches": {"RPBE": {"lowest site": {"place": "an hcp hollow (above an atom of the second layer)", "nearest_neighbours_A": "3 Al at 2.67", "size_of_the_adatom's_moment_muB": 0.0}, "saddle of the easiest hop": {"place": "0.2 Å from an fcc hollow (above no atom of the second layer)", "nearest_neighbours_A": "2 Al at 2.66, 1 Zn at 2.70", "size_of_the_adatom's_moment_muB": 0.0}}}, "clean_surface": {"work_function_eV": {"r²SCAN+rVV10": 4.08, "PBEsol": 4.04, "RPBE": 3.88}, "top_layer's_d_band_centre_from_the_Fermi_level_eV": {"r²SCAN+rVV10": {"Zn": -7.61}}}, "free_atom": {"moment_muB": {"r²SCAN+rVV10": 1.0, "PBEsol": 1.0, "RPBE": 1.0}}, "notes_on_the_results": {"doubts": ["RPBE converged on a lower saddle than the one given, which the search's last paths don't include, so it may have missed a lower route.", "The separate search in RPBE gave a lower barrier for exchange with a surface atom. Its saddle isn't quite r²SCAN+rVV10's, so the difference may be a missed path's, and not the functional's."]}, "run_times": ["r²SCAN+rVV10 relaxation of a bulk metal in the DFT code (1 atoms): 7 s on 8 vCPUs (AMD EPYC).", "r²SCAN+rVV10 relaxation of a clean slab (64 atoms): 90 s on 16 vCPUs (AMD EPYC).", "search for sites and paths on the learned potential PET-MAD-S v1.6.0 (65 atoms): 486 s on 8 vCPUs (AMD EPYC).", "r²SCAN+rVV10 single points that steer the search in the DFT code, 4 runs (65 atoms): 95 to 161 s each on 16 vCPUs (AMD EPYC, Intel Xeon).", "search for sites and paths on the learned potential PET-MAD-S v1.6.0, corrected to the DFT points so far, 9 runs (65 atoms): 324 to 776 s each on 8 vCPUs (AMD EPYC, Intel Xeon).", "r²SCAN+rVV10 points that settle a minimum, and its search for lower states, in the DFT code, 3 runs (65 atoms): 109 to 206 s each on 16 vCPUs (AMD EPYC, Intel Xeon).", "r²SCAN+rVV10 points that settle a saddle, and its search for lower states, in the DFT code, 6 runs (65 atoms): 125 to 297 s each on 16 vCPUs (AMD EPYC, Intel Xeon).", "r²SCAN+rVV10 single point of a clean slab, with the search for lower states, in the DFT code (64 atoms): 184 s on 16 vCPUs (Intel Xeon 6975P-C).", "r²SCAN+rVV10 states of a free atom in the DFT code (1 atoms): 222 s on 8 vCPUs (AMD EPYC).", "r²SCAN+rVV10 single points for the adatom's vibrations in the DFT code, 2 runs (65 atoms): 80 to 107 s each on 16 vCPUs (AMD EPYC, Intel Xeon).", "PBEsol relaxation of a bulk metal in the DFT code (1 atoms): 5 s on 8 vCPUs (AMD EPYC).", "PBEsol relaxation of a clean slab, 2 runs (64 atoms): 21 to 121 s each on 16 vCPUs (AMD EPYC, Intel Xeon).", "PBEsol single point of a clean slab, with the search for lower states, in the DFT code (64 atoms): 141 s on 16 vCPUs (Intel Xeon).", "PBEsol states of a free atom in the DFT code (1 atoms): 65 s on 8 vCPUs (AMD EPYC).", "PBEsol points that settle a minimum, and its search for lower states, in the DFT code, 2 runs (65 atoms): 79 to 84 s each on 16 vCPUs (AMD EPYC, Intel Xeon).", "PBEsol points that settle a saddle, and its search for lower states, in the DFT code, 4 runs (65 atoms): 74 to 107 s each on 16 vCPUs (AMD EPYC).", "RPBE relaxation of a bulk metal in the DFT code (1 atoms): 6 s on 8 vCPUs (AMD EPYC).", "RPBE relaxation of a clean slab, 2 runs (64 atoms): 21 to 76 s each on 16 vCPUs (Intel Xeon).", "RPBE single point of a clean slab, with the search for lower states, in the DFT code (64 atoms): 123 s on 16 vCPUs (AMD EPYC).", "RPBE states of a free atom in the DFT code (1 atoms): 41 s on 8 vCPUs (AMD EPYC).", "RPBE points that settle a minimum, and its search for lower states, in the DFT code, 4 runs (65 atoms): 96 to 232 s each on 16 vCPUs (AMD EPYC, Intel Xeon).", "RPBE points that settle a saddle, and its search for lower states, in the DFT code, 6 runs (65 atoms): 81 to 305 s each on 16 vCPUs (AMD EPYC, Intel Xeon).", "RPBE single points that steer the search in the DFT code, 3 runs (65 atoms): 37 to 77 s each on 16 vCPUs (AMD EPYC, Intel Xeon)."]}